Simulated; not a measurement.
{"formula": "NaLiHSiB3O8", "space_group": "P2_1/c", "property": "relaxed structure and ground state", "method": {"name": "rVV10", "program": "VASP 6.6.1", "in_general": "The crystal is relaxed with density functional theory in VASP, a plane-wave PAW code, using rVV10, a nonlocal van der Waals functional, with spin. DFT starts from a learned potential's guess (PET-MAD or PET-OMat) where that lies near the starting structure, and from the starting structure too where the guess goes far. A few collinear magnetic orders are tried wherever a moment survives, and the relaxation keeps the starting symmetry unless such an order lowers it. All this is at 0 K, for perfectly ordered crystals, without zero-point energy, spin–orbit coupling or a Hubbard U. VASP gives the energies, forces and stresses, and our own optimiser moves the atoms and the cell, with the stress corrected for the finite cutoff."}, "structure": {"cell": {"a": 6.769, "b": 13.873, "c": 7.695, "beta": 124.07}, "sites": [["Na", "4e", 0.0341, 0.0082, 0.2444], ["Li", "4e", 0.4577, 0.1978, 0.1313], ["H", "4e", 0.3093, 0.6156, 0.0466], ["Si", "4e", 0.0436, 0.7477, 0.7056], ["B", "4e", 0.2324, 0.1503, 0.6863], ["B", "4e", 0.3186, 0.6493, 0.5807], ["B", "4e", 0.4639, 0.0043, 0.7127], ["O", "4e", 0.0255, 0.1522, 0.7085], ["O", "4e", 0.1226, 0.6569, 0.3572], ["O", "4e", 0.1886, 0.2228, 0.5254], ["O", "4e", 0.2474, 0.0503, 0.6176], ["O", "4e", 0.2779, 0.7164, 0.708], ["O", "4e", 0.3174, 0.5453, 0.6453], ["O", "4e", 0.4527, 0.1713, 0.8866], ["O", "4e", 0.468, 0.5923, 0.16]], "relaxed_in": "rVV10", "starting_structure": "a measured one from the Crystallography Open Database", "before_relaxation": {"space_group": "P2_1/c", "cell": {"a": 6.762, "b": 13.802, "c": 7.688, "beta": 124.09}, "sites": [["Na", "4e", 0.0267, 0.0094, 0.2456], ["Li", "4e", 0.462, 0.1995, 0.1383], ["H", "4e", 0.301, 0.6007, 0.064], ["Si", "4e", 0.0378, 0.7461, 0.7048], ["B", "4e", 0.2096, 0.1602, 0.6623], ["B", "4e", 0.308, 0.6507, 0.584], ["B", "4e", 0.471, 0.0022, 0.714], ["O", "4e", 0.0267, 0.1517, 0.7127], ["O", "4e", 0.115, 0.6584, 0.3491], ["O", "4e", 0.1843, 0.2241, 0.5105], ["O", "4e", 0.2543, 0.0506, 0.6239], ["O", "4e", 0.2673, 0.7182, 0.7102], ["O", "4e", 0.3154, 0.544, 0.648], ["O", "4e", 0.4511, 0.1725, 0.8802], ["O", "4e", 0.4701, 0.5949, 0.1638]]}}, "values": {"volume_Å3_per_atom": 9.98, "density_g_per_cm3": 2.44, "formation_energy_eV_per_atom": -2.44, "band_gap_eV": 5.04, "least_direct_gap_eV": 5.04, "magnetic_order": "none"}, "measured": ["Measured at 298 K: a = 6.762 Å, b = 13.802 Å, c = 7.688 Å and β = 124.09° (Whitfield et al., Acta Crystallographica B, 2007; COD 2102838). The relaxed volume is 0.7% larger. In the measured cell, the relaxed fractional coordinates put every atom but H within 0.22 Å of its measured place, and every H within 0.27 Å. A measured place of H is often rough, above all where it was found with X-rays, which hardly see H and put it too near the atom that it is bonded to. One Si atom's 4 nearest O in the measured crystal lie at a mean of 1.59 Å, and in the relaxed one the same atoms lie at a mean of 1.64 Å. Either the calculation or the measurement may be at fault, since published coordinates are often much less sure than the cell."], "notes_on_the_results": {"notes": ["Relaxed NaLiHSiB₃O₈: space group P2_1/c, 60 atoms in the primitive cell, 9.98 Å³ per atom, 2.44 g/cm³", "Neighbours: Na has 6 O at 2.25 to 2.77 Å [2 more O at 3.21 to 3.24 Å]. Li has 4 O at 1.88 to 2.02 Å [LiO₄, with angles of 102 to 121°; 1 more O at 2.69 Å]. H has 1 O at 0.98 Å, and faces 1 O at 2.06 Å (O–H···O 174°). Si has 4 O (2 at 1.63, 1 at 1.64 and 1 at 1.66 Å) [SiO₄ tetrahedron, angles 106 to 115°]. B1 and B2 have 4 O at 1.45 to 1.53 Å. B3 has 3 O (1 at 1.37, 1 at 1.38 and 1 at 1.40 Å). O1 and O2 have 1 B at 1.47 to 1.50 Å, 1 Si at 1.64 to 1.66 Å (B–O–Si 123 to 127°) and 1 Na at 2.25 to 2.33 Å. O3 and O5 have 1 B at 1.48 to 1.49 Å, 1 Si at 1.63 Å (B–O–Si 134°) and 1 Li at 1.88 to 1.92 Å. O4 has 2 B at 1.37 and 1.51 Å (120° apart) and 2 Na at 2.46 and 2.77 Å. O6 has 2 B at 1.38 and 1.53 Å (117° apart) and 2 Na at 2.54 and 2.63 Å. O7 has 2 B at 1.45 and 1.46 Å (120° apart) and 1 Li at 1.90 Å. O8 has 1 H at 0.98 Å, 1 B at 1.40 Å and 1 Li at 2.02 Å. The shortest Li–Si distance is 2.97 Å, Na–B 3.02 Å, Na–Si 3.48 Å, Na–Na 3.53 Å and Si–Si 3.85 Å.", "DFT ends in this structure both from the starting structure and from a learned potential's guess.", "Formation energy: −2.440 eV per atom, from bcc Na (space group Im-3m), bcc Li (space group Im-3m), H₂ molecules, Si (space group Fd-3m), α-rhombohedral B (space group R-3m) and O₂ molecules.", "Magnetism: no moments survive from a start with parallel spins.", "Band gap (rVV10): 5.04 eV, direct, at Γ."]}, "run_times": {"this_calculation": ["The learned potential PET-MAD, first guess at the structure, which DFT may not use (60 atoms): 22 s on 4 vCPUs (AMD EPYC).", "VASP, rVV10 single point, 3 runs (60 atoms): from 3.7 min (8 k-points, spin-polarised, light settings) to 7.1 min (40 k-points) on 32 vCPUs (AMD EPYC), summing to 15 min.", "The learned potential PET-OMat, finite-difference Hessian to precondition DFT's relaxation, 2 runs (60 atoms): 24 s each on 4 vCPUs (AMD EPYC).", "VASP, rVV10 relaxation, 2 runs (60 atoms): 7.3 min (8 k-points, 4 steps) and 14 min (6 k-points, 12 steps) on 32 vCPUs (AMD EPYC).", "VASP, rVV10 single point with band energies (60 atoms, 18 k-points, bands at 79 k-points): 13 min on 32 vCPUs (AMD EPYC).", "Together these used 27 vCPU-hours."]}}